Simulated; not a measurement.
{"formula": "Mg2Co3As", "space_group": "R-3m", "property": "magnetic ground state among collinear orders", "method": {"name": "r²SCAN", "program": "dft", "known_error": "On metals of V to Ni other than oxides and halides in our tests, it told rightly whether a magnet has a net moment or is an antiferromagnet in 82 of 96, made strong magnets' net moments 14% too large on average, and gave moments to 13 of 22 that have no magnetic order. Its competing phases and elements may have used any of our builds. Put on one zero, their energies agreed within 0.13 meV per atom in nine of ten, but about one magnetic run in fifty ended in another state."}, "notes": ["The moments are spins alone, and a site's is that within a sphere whose radius is about 0.4 of its atom's shortest bond.", "r²SCAN puts the magnetic metals Cr, Fe and Co too low in energy beside many of their compounds, so one that has been made can seem unstable, most of all where that element is among its competing phases.", "Plain r²SCAN's moments in the antiferromagnetic metals that we tested were about right where the measured ones are large, but 1 to 2 μB too high where those are about 2 μB or less. Plain r²SCAN also gives moments, small or large, to many metals that have no magnetic order."], "caution": "Some of these results are doubtful; see the notes after them.", "structure": {"cell": {"a": 4.994, "c": 11.328}, "sites": [["Mg", "6c", 0, 0, 0.3769], ["Co", "9d", 0.5, 0, 0.5], ["As", "3a", 0, 0, 0]], "relaxed_in": "r²SCAN", "starting_structure": "a calculated one from the Alexandria database"}, "values": {"magnetic_order": "antiferromagnetic", "kind_of_order_is_decided_in_this_method": true, "net_moment_μB_per_formula_unit": 0.0, "site_moments_μB": {"Co": [1.3, -1.3]}, "list_of_orders": [{"order": "the ground state's order (spins opposed in none of the Co–Co pairs at 2.49 Å, all at 4.02 Å and none at 4.31 Å)", "energy_meV_per_magnetic_atom": -1.8}, {"order": "parallel spins (0.9 μB on Co)", "energy_meV_per_magnetic_atom": 0}, {"order": "spins opposed in 1/3 of the Co–Co pairs at 2.49 Å, 2/3 at 4.02 Å and 2/3 at 4.31 Å", "energy_meV_per_magnetic_atom": 68}, {"order": "spins opposed in 1/3 of the Co–Co pairs at 2.49 Å, 1/3 at 4.02 Å and 2/3 at 4.31 Å", "energy_meV_per_magnetic_atom": 76}]}, "ground_state": {"method": "r²SCAN", "program": "dft", "energy_above_hull_meV_per_atom": 205}, "notes_on_the_results": {"notes": ["By their coarse meshes of k-points, the list's energies can be several meV off.", "Spins are parallel out to 2.50 Å, and opposed in all of the Co–Co pairs at 4.04 Å and in none at 4.32 Å. The spins form alternating (001) layers, 3.8 Å apart.", "This is the lowest state found from nine collinear starts. The list's distances and energies, per Co, are from rougher runs with fewer k-points, on the structure relaxed from parallel spins. With the two compared states relaxed and with the full k-points, this state lies 4.0 meV per Co below parallel spins. The list leaves out further states, from +94 up."]}}